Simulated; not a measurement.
{"formula": "CdSO4", "space_group": "Pmn2_1", "property": "relaxed structure and ground state", "method": {"name": "PBE+D3", "program": "dft", "in_general": "The crystal is relaxed with density functional theory in a plane-wave PAW code, using PBE+D3, with spin. That is PBE, a GGA functional, with the D3(BJ) correction for dispersion forces. DFT starts from a learned potential's guess (PET-MAD or PET-OMat) where that lies near the starting structure, and from the starting structure too where the guess goes far. A few collinear magnetic orders are tried wherever a moment survives, and the relaxation keeps the starting symmetry unless such an order lowers it. All this is at 0 K, for perfectly ordered crystals, without zero-point energy, spin–orbit coupling or a Hubbard U.", "caveats": ["This is the usual orthorhombic CdSO₄. We have no sound structure of the trigonal form that has also been reported."]}, "structure": {"cell": {"a": 6.576, "b": 4.755, "c": 4.794}, "sites": [["Cd", "2a", 0, 0.1378, 0], ["S", "2a", 0, 0.6656, 0.4739], ["O", "2a", 0, 0.3589, 0.4154], ["O", "2a", 0, 0.7013, 0.7824], ["O", "4b", 0.1808, 0.8062, 0.3417]], "relaxed_in": "PBE+D3", "starting_structure": "a measured one from the Crystallography Open Database", "before_relaxation": {"space_group": "Pmn2_1", "cell": {"a": 6.558, "b": 4.698, "c": 4.719}, "sites": [["Cd", "2a", 0, 0.1416, 0], ["S", "2a", 0, 0.6657, 0.4806], ["O", "2a", 0, 0.36, 0.4203], ["O", "2a", 0, 0.7009, 0.7921], ["O", "4b", 0.1798, 0.8052, 0.3513]]}}, "values": {"volume_Å3_per_atom": 12.49, "density_g_per_cm3": 4.62, "formation_energy_eV_per_atom": -1.396, "band_gap_eV": 3.19, "least_direct_gap_eV": 3.46, "magnetic_order": "none"}, "measured": ["Measured at an unlisted temperature: a = 6.558 Å, b = 4.698 Å and c = 4.719 Å (Zeitschrift für Kristallographie 153, 121, 1980; COD 8103529). The relaxed volume is 3.1% larger. In the measured cell, the relaxed fractional coordinates put every atom within 0.04 Å of its measured place."], "notes_on_the_results": {"notes": ["Relaxed CdSO₄: space group Pmn2_1, 12 atoms in the primitive cell, 12.49 Å³ per atom, 4.62 g/cm³", "Neighbours: Cd has 8 O (6 at 2.25 to 2.57 and 2 at 2.88 to 2.99 Å). S has 4 O (1 at 1.48, 1 at 1.49 and 2 at 1.50 Å). O1 has 1 S at 1.48 Å and 2 Cd at 2.25 and 2.99 Å. O2 has 1 S at 1.49 Å and 2 Cd at 2.32 and 2.88 Å. O3 has 1 S at 1.50 Å and 2 Cd at 2.25 and 2.57 Å. The shortest Cd–S distance is 3.19 Å.", "Formation energy: −1.396 eV per atom, from hcp Cd (space group P6_3/mmc), orthorhombic S₈ (space group Fddd) and O₂ molecules.", "Magnetism: no moments survive from a start with parallel spins.", "Band gap (PBE+D3): 3.19 eV, indirect, from the zone-boundary point k = (0, 0.5, 0) to Γ. The least direct gap is 3.46 eV, at Γ. Here k is in the reciprocal axes of the conventional cell."]}, "run_times": {"this_calculation": ["PBE+D3 single point, 2 runs (12 atoms): 8 s (72 k-points, spin-polarised) and 9 s (240 k-points) on 4 vCPUs (AMD EPYC).", "PBE+D3 relaxation (12 atoms, 72 k-points, 8 steps): 11 s on 4 vCPUs (AMD EPYC).", "PBE+D3 single point with band energies, 3 runs (12 atoms, 72 k-points): from 5 s (bands at 7 k-points) to 12 s (bands at 103 k-points) on 4 vCPUs (AMD EPYC), summing to 23 s.", "s-dftd3, D3 dispersion energies at several volumes (12 atoms): 1 s on 4 vCPUs (Intel Xeon).", "Together these used 3.5 vCPU-minutes."]}}